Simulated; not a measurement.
{"formula": "C12H8Ag2N4", "space_group": "C2/c", "property": "surface energy and band edges", "of": {"face": "(1 0 0)", "termination": "half a plane of Ag, with N at 0.51 Å beneath it as cut"}, "method": {"name": "r²SCAN+rVV10 on a slab, with HSE06 for the band edges that are marked so", "program": "dft", "known_error": "In our tests on ten faces, ionisation energies were on average 0.4 eV off in HSE06 and 0.8 in r²SCAN, and up to 1.1 and 1.7 too low (MgO), and seven faces' affinities 0.3 and 0.4 eV off on average, and up to 0.9 and 1.2; the surface energy is untested."}, "notes": ["The band edges are the crystal's own, and leave out the face's states in the gap.", "The cut leaves half of one plane on each side, and a face that ends in a whole plane can have very different values.", "The cut breaks 2.0 Ag–N (2.08 Å) bonds per nm², for the two new faces together.", "The slab is bare and stoichiometric. A learned potential (PET-OMat) chose its cut and starting positions, from which r²SCAN+rVV10 relaxed it, with its middle held. A reconstruction may have been missed.", "The remaining notes are on the crystal's structure and ground state.", "The gap in r²SCAN+rVV10 is typically 20 to 30% too narrow, by our tests."], "caution": "Some of these results are doubtful; see the notes after them.", "structure": {"cell": {"a": 12.38, "b": 8.219, "c": 11.965, "beta": 121.07}, "sites": [["Ag", "4c", 0.25, 0.25, 0], ["Ag", "4e", 0, 0.6059, 0.25], ["C", "8f", 0.0208, 0.09, 0.4154], ["C", "8f", 0.036, 0.0613, 0.6222], ["C", "8f", 0.0579, 0.1553, 0.5382], ["C", "8f", 0.1142, 0.3162, 0.5733], ["C", "8f", 0.1642, 0.4446, 0.1625], ["C", "8f", 0.1715, 0.4042, 0.5197], ["N", "8f", 0.1114, 0.4146, 0.6655], ["N", "8f", 0.2022, 0.445, 0.0762], ["H", "8f", 0.0354, 0.1613, 0.3481], ["H", "8f", 0.0688, 0.1045, 0.7202], ["H", "8f", 0.1746, 0.3406, 0.2225], ["H", "8f", 0.1938, 0.3688, 0.4471]], "relaxed_in": "r²SCAN+rVV10", "starting_structure": "a measured one from the Crystallography Open Database", "slab": {"atoms": 208, "thickness_A": 21.2, "surface_cell": {"a": 8.22, "b": 11.96, "gamma": 90.0}}}, "values": {"surface_energy_J_per_m2": 0.42, "ionisation_energy_eV": 5.81, "electron_affinity_eV": 3.15, "ionisation_energy_hse06_eV": 6.15, "electron_affinity_hse06_eV": 2.86, "gap_at_face_eV": 1.65, "filled_surface_states_above_valence_top_eV": 0.49, "empty_surface_states_below_conduction_bottom_eV": 0.53, "tensile_surface_stress_averaged_over_directions_N_per_m": 0.1, "outer_atoms_move_out_from_slab_middle_A": {"Ag": -1.01}}, "ground_state": {"method": "r²SCAN+rVV10", "program": "dft", "energy_above_hull_meV_per_atom": 222, "magnetic_order": "none"}, "notes_on_the_results": {"notes": ["Relaxing moves Ag atoms by up to 1.1 Å, so the values are of a face that has rearranged, and may no longer end as it was cut.", "Another cut of this face, which the learned potential puts about as low or lower, wasn't calculated to the end or failed a check."]}, "run_times": {"this_property": ["The learned potential PET-OMat, first guess at the structure, which DFT may not use (52 atoms): 20 s on 4 vCPUs (AMD EPYC).", "The learned potential PET-OMat, screening and relaxations of candidate slabs, 7 runs: from 8 s (at most 128 atoms) to 7.3 min (at most 200 atoms, 5 faces) on 16 vCPUs, summing to 32 min.", "r²SCAN+rVV10 single point, 23 runs: from 6 s (52 atoms, 24 k-points) to 8.4 min (260 atoms, 28 k-points, cell with vacuum) on 16 vCPUs, summing to 44 min.", "r²SCAN+rVV10 relaxation in a fixed cell, 2 runs (4 k-points, cell with vacuum): 1.9 min (208 atoms, 13 steps) and 2.3 min (156 atoms, 16 steps) on 16 vCPUs (AMD EPYC).", "r²SCAN+rVV10 single point with band energies, 3 runs: from 6 s (52 atoms, 18 k-points, bands at 1 k-point) to 1.8 min (208 atoms, 6 k-points, bands at 17 k-points, cell with vacuum) on 16 vCPUs, summing to 2.0 min.", "HSE06 single point with band energies (52 atoms, 18 k-points, bands at 3 k-points): 34 s on 16 vCPUs (AMD EPYC).", "HSE06 single point (156 atoms, 4 k-points, cell with vacuum): 5.3 min on 16 vCPUs (Intel Xeon).", "Together these used 23 vCPU-hours.", "These runs were for 6 cuts of its faces together."]}}